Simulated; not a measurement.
{"formula": "Pa3TeBr7", "space_group": "P3m1", "property": "refractive index and optical absorption", "method": {"name": "r²SCAN+rVV10 by independent particles, moved to HSE06's gap, without excitons, local fields, phonons or spin–orbit coupling", "program": "dft", "known_error": "We have no test on magnets, and in our tests on 54 other crystals with direct gaps over 1.2 eV, it missed the refractive index measured below the gap by 3% on average."}, "notes": ["In a magnet one shift for all transitions is crude, and those within an ion's own shell, which colour many such crystals, are missing. Local fields would lower the index and the absorption most for light polarised perpendicular to its layers. In our tests on four layered semiconductors, that index less the one within the layers was 0.2 to 0.6 too high, so a large birefringence may be half the real one, and a small one many times too small or of the wrong sign. With Pa, spin–orbit coupling could lower the edge by anything from almost nothing to about 1.2 eV, and no value from this spectrum is corrected for that. If p, d or f levels of Pa and Te form a band edge, spin–orbit coupling mixes them, which can brighten a weak or forbidden transition, though not one that parity forbids, and can shrink the spread between polarisations. r²SCAN+rVV10 misplaces the f levels of Pa, so the transitions from or to them are unreliable.", "Spin–orbit coupling, which is left out, splits a partly filled f shell, and may change the gap and this spectrum markedly.", "The onsets share the error of HSE06's gap. We have no test on such magnets, and in our tests on four magnetic dioxides of actinides HSE06 missed the measured gap by 0.3 eV on average.", "The remaining notes are on the crystal's structure and ground state.", "Few compounds of Pa have been made, so a missing competing phase is likelier than usual.", "A partly filled 5f shell has several states in r²SCAN, and a calculation can end in one that is up to 0.1 eV per atom above the lowest, with another gap and another ranking of the magnetic orders.", "r²SCAN puts the filled 5f levels of protactinium too high and the empty ones too low, so the real gap may be much wider than r²SCAN's, as it was by 1.5 to 2 eV in our tests of three dioxides.", "With spin–orbit coupling a gap in r²SCAN+rVV10 is usually too narrow, so it needn't be nearer the real one than the gap without.", "r²SCAN+rVV10 can choose the wrong magnetic order, or give one to a crystal that really has none."], "caution": "Some of these results are doubtful; see the notes after them.", "values": {"refractive_index_at_long_wavelengths": 3.11, "electronic_permittivity": 9.68, "refractive_index_at_589_nm": 1.74, "refractive_index_at_589_nm_by_polarisation": {"across c": 1.61, "along c": 2.05}, "birefringence_at_long_wavelengths": 1.11, "birefringence_at_589_nm": 0.443, "abbe_number": null, "onset_of_direct_absorption_at_1_per_μm_eV": 0.67, "onset_above_band_gap_eV": 0.03, "onset_of_direct_absorption_at_10_per_μm_eV": 0.94, "direct_absorption_at_589_nm_per_μm": 13, "efficiency_of_an_ideal_solar_cell_0.5_μm_thick_by_direct_absorption_percent": 20.4}, "structure": {"cell": {"a": 7.812, "c": 6.828}, "sites": [["Pa", "3d", 0.1696, 0.8304, 0], ["Te", "1a", 0, 0, 0.2921], ["Br", "1b", "1/3", "2/3", 0.7052], ["Br", "3d", 0.5059, 0.4941, 0.256], ["Br", "3d", 0.8266, 0.1734, 0.7483]], "relaxed_in": "r²SCAN+rVV10", "starting_structure": "a calculated one from the Alexandria database"}, "ground_state": {"method": "r²SCAN+rVV10", "program": "dft", "energy_above_hull_meV_per_atom": 85, "magnetic_order": "ferromagnetic", "kind_of_order_is_decided_in_this_method": false}, "notes_on_the_results": {"notes": ["Every transition is moved up by 0.09 eV, which makes the least direct gap 0.66 eV, as in HSE06. The band gap in HSE06 is 0.64 eV, and without phonons nothing is absorbed between the two.", "The transition across r²SCAN+rVV10's least direct gap, at Γ, is weak: its Kane energy 2|p|²/m is 0.08 eV, as a mean over polarisations (0.12 across c and 0.00 along c). That is summed over the 3 transitions within about 0.03 eV of the lowest. The first transition at that point whose mean Kane energy is 1 eV or more lies 0.37 eV higher.", "Some polarisation reaches 1 per μm at 0.66 eV, and at 0.99 eV all of them do, a spread of 0.32 eV. By axis, it is first reached at 0.66 eV across c and 0.99 eV along c.", "Up to 8 eV, the mean ε₂, smoothed by 0.1 eV, has peaks of 13 at 1.1 eV, 2.7 at 3.0 eV, 3.1 at 4.1 eV and 5.9 at 6.6 eV.", "Light of 589 nm lies above the direct gap, so the index there is the real part of a complex one, which we haven't tested and which can change fast with the wavelength. The mean index rises by 0.0656 from 656 to 486 nm, for an Abbe number of 11.4, which doesn't count, since the crystal absorbs at or near those wavelengths.", "Sunlight (AM1.5G) offers 61.1 mA/cm² above the band gap of 0.64 eV, of which a film 500 nm thick on a mirror, with no reflection at its front, absorbs 60.3. With only the radiative loss of a perfect absorber with that gap, a film's efficiency would be 20.4%.", "Where absorption is strong near so narrow a direct gap, a small error in that gap changes the index greatly, even at long wavelengths. So the index, the permittivity and any birefringence may be far off.", "The remaining notes are on the crystal's structure and ground state.", "The ground state's moments on protactinium are the spins alone, without the orbital moments that spin–orbit coupling brings. The real moments on protactinium, and their order, may be quite different, or they may vanish.", "The magnetic order is undecided, since the lowest states are too close to rank with confidence."]}, "run_times": {"this_property": ["HSE06 single point with band energies, 2 runs (11 atoms, 3×3×3 k-mesh, bands at 4 k-points, spin-polarised): 3.3 to 7.3 min each on 16 vCPUs (Intel Xeon).", "PBEsol+U single point, 2 runs (11 atoms, 9 k-points, spin-polarised): 23 to 27 s each on 4 vCPUs (Intel Xeon).", "PBEsol+U search for the lowest filling of the orbitals (11 atoms, 9 k-points, spin-polarised, light settings): 99 s on 4 vCPUs (Intel Xeon).", "r²SCAN+rVV10 single point with independent-particle optics, 2 runs (11 atoms, 150 k-points, spin-polarised): 82 s (1 k-point for the optics, 55 empty bands) and 7.8 min (99 empty bands, k·p interpolation between the k-points) on 16 vCPUs (Intel Xeon).", "Together these used 5.4 vCPU-hours."]}}